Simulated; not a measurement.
{"formula": "CaLaPd5Si2", "space_group": "P4/mmm", "property": "optical response and colour of a metal", "method": {"name": "r²SCAN", "program": "dft", "known_error": "In our tests on 21 metals, its reflectance near 633 nm missed the measured one by 4 percentage points in the median, but by 19 to 28 in copper, TiN and AuAl₂, and in an earlier test by 38 in VN."}, "notes": ["The spectrum is that of independent particles, without local fields or spin–orbit coupling. The free electrons' damping isn't calculated, but taken as 0.1 eV. The transitions between bands are smeared by 0.1 eV, and their lifetimes, which would smooth peaks and dips, are left out.", "A reflectance is a flat surface's at normal incidence, and the colour is that of its mirror reflection in daylight. They and ε are means over polarisations. The film is free-standing and has that mean ε, and the sunlight is AM1.5G. The sphere is far smaller than the wavelength, and a value for a range is a mean over photon energy. The dip is the lowest clear local minimum from 390 to 750 nm, and its place is only rough.", "r²SCAN misplaces the f levels of La, so the transitions from or to them are unreliable.", "The lowest plasmon is taken as the first energy at which ε₁ rises through zero with an ε₂ under 2, or under 5 if that zero is sharp. The strongest peak of energy loss can lie far higher. Over 8 eV ε₁ often grazes zero, so the plasmon can be many eV wide, and another zero could have counted. Its energy hasn't been tested against measurement."], "values": {"unscreened_plasma_energy_of_free_electrons_eV": 3.99, "least_unscreened_plasma_energy_over_polarisations_eV": 3.46, "polarisation_of_plasmon_and_onset": "across c", "lowest_plasmon_eV": 12.48, "interband_onset_eV": null, "reflectance_percent": {"450 nm": 59, "550 nm": 52, "633 nm": 57, "650 nm": 57}, "permittivity_at_633_nm": {"ε1": -3.6, "ε2": 19}, "dip_in_reflectance": {"wavelength_nm": 560, "reflectance_percent": 52}, "interband_ε2": {"0.5 eV": 45, "0.75 eV": 35, "1 eV": 33, "1.25 eV": 20, "1.5 eV": 26, "2 eV": 18, "3 eV": 8.0, "5 eV": 7.0}, "plasmonic_quality_−ε1/ε2_at_633_nm": 0.19, "colour_CIELAB": {"L*": 78, "a*": 2, "b*": -3, "C*": 4}, "sunlight_absorbed_by_an_opaque_piece_percent": 42, "daylight_through_a_10_nm_film_percent": 25, "width_of_hyperbolic_range_eV": 0.0, "absorption_of_a_small_sphere_in_water_um2_per_um3": {"400 to 700 nm": 19, "700 to 1350 nm": 5.6}, "mean_interband_ε2_from_800_to_2500_nm": 30}, "structure": {"cell": {"a": 4.235, "c": 9.014}, "sites": [["Ca", "1a", 0, 0, 0], ["La", "1b", 0, 0, 0.5], ["Pd", "1d", 0.5, 0.5, 0.5], ["Pd", "4i", 0, 0.5, 0.2624], ["Si", "2h", 0.5, 0.5, 0.1339]], "relaxed_in": "r²SCAN", "starting_structure": "a calculated one from the Alexandria database"}, "ground_state": {"method": "r²SCAN", "program": "dft", "energy_above_hull_meV_per_atom": 36, "magnetic_order": "none"}, "notes_on_the_results": {"notes": ["The free electrons' plasma energy is 3.99 eV (4.2 across c and 3.5 along c). The plasmon is given for light polarised across c, where the crystal conducts best. That polarisation's ε₁ first rises through zero at 1.28 eV, but with an ε₂ of 21 that is too damped to count as a plasmon. The lowest zero that is sharp, or has little loss, is the plasmon at 12.48 eV.", "Up to 8 eV, the mean ε₂ of the transitions between bands has local peaks of 27 at 1.6 eV and 8.6 at 4.5 eV. For light polarised across c, the ε₂ of the transitions between bands is already over 1 at 0.3 eV, the lowest energy that is looked at, so no onset is given. A clear window, in which it stays under 1 just above the plasmon, is looked for only where the plasmon lies under 5 eV.", "At 633 nm, by axis, ε is −5.7 + 20i across c and 0.55 + 17i along c. Depending on the polarisation, it reflects 60% across c and 50% along c, a contrast of 9 points by the unrounded values.", "Between 0.5 and 5 eV, a small sphere of it in water absorbs with its most prominent peak at 3.44 eV, where its cross-section for each volume is 49 μm² per μm³ and ε is −1.4 + 5.5i for the polarisation that absorbs most. By 5 eV that cross-section has risen further, to 65. The sphere's plasmon needs ε₁ near −3.5 and a small ε₂.", "From 3.59 eV to 4.57 eV, ε₁ is negative for one polarisation and positive for another, and that is the widest of several such stretches. But to count as hyperbolic it has to be larger in size than ε₂ in both, and no such range is 0.05 eV wide. Within that stretch it comes nearest at 3.72 eV, where ε is 1.5 + 5.2i across c and −1.7 + 9.1i along c."]}, "run_times": {"this_property": ["r²SCAN single point with independent-particle optics (9 atoms, 384 k-points, 192-point k-mesh for the optics, 151 bands, k·p interpolation between the k-points): 67 s on 4 vCPUs (AMD EPYC)."]}}